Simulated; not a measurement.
{"what": "Modifying a surface, as before an etch: O replaced by 2 F, on bare rutile GeO₂(110)", "coverage": "2 exchanges in the cell, which is 1.9 per nm², or 1/3 for each (1×1) cell of the unreconstructed face", "series": "The coverage changes, through 1, 2, 3, 4, 6 and 9 in the cell.", "method": "Plane-wave PAW DFT in our DFT code, with a smooth cutoff centred on 570 eV, a Γ-centred 2×2 mesh, a dipole correction, and Gaussian smearing of 0.02 eV, extrapolated to zero. Slabs and gases were relaxed in r²SCAN+rVV10. RPBE, rev-vdW-DF2 and HSE06 are single points on the r²SCAN+rVV10 structures and lattice, and of those only rev-vdW-DF2 has dispersion. The cell keeps the untreated lattice, so a modified layer can be strained. Energies have no zero-point, thermal or spin–orbit terms, and none is a barrier. Each slab's energy had a search for lower electronic states, spin-polarised ones included (a lighter one in HSE06). Each gas is the lowest of a few shapes, in each functional's own lowest spin, which needn't be the measured ground state.", "starting_surface": "Ge₄₈O₉₆, over 107.1 Å². The slab was cut from the bulk crystal, with 4 trilayers, of which the lowest 2 are held. Its back is bare and relaxed. Binding on this face changes with the number of layers. On the bare slab, split water is bound about 0.1 eV (7%) more weakly than with five or six.", "search": "Basin hopping with short anneals, on the learned potentials PET-MAD-XS and PET-MAD-S (1.6), which have no spin, tried 6,451 structures, with the added atoms on the surface, in its bonds and beneath it. The lowest structures with other added elements were also tried here, first on a learned potential. The surface's own atoms could move, but none was added or lost beyond the exchange, which fixes only the net composition. A structure didn't count if a molecule had come off, if two like added atoms had bonded, if one lay among the held atoms, or if it stood over 6 Å above the starting top. DFT calculated 16 of them and relaxed 11, with PET-MAD-S choosing the optimiser's steps. The lowest in this cell needn't be the real surface's form, nor one that it can reach.", "known_errors": "This surface's values haven't been checked against measurements. On elemental metals, r²SCAN+rVV10 overbound 14 measured adatoms by a mean 12% of their bonds (0.41 eV), and RPBE erred by 5%. Against nine measured enthalpies of reactions among main-group gases, the bare electronic energies were off by a mean 2% (0.16 eV) in r²SCAN+rVV10, 8% in RPBE, 5% in rev-vdW-DF2 and 2% in HSE06. Against four of tungsten's fluorides, which also lack spin–orbit coupling, r²SCAN+rVV10 overbound by a mean 7% (0.9 eV). Removal energies haven't been checked against measurements, and aren't etch rates. They can jump by several eV between coverages, with how well the hole heals. Of about 1,600 whose remaining atoms another calculation also reached, a fifth were over 10% lower with the rest in its lowest known form. RPBE's removal energies can be far below the others'. In one test each on Si, TiN and HfO₂, relaxing the slabs in RPBE at its own volume raised them by 1, 5 and 19% (up to 0.65 eV), which closed under a fifth of that difference. A second search, twice as hard and from another seed, ended over 0.05 eV a cell above or below the first in 3 of 78 plain overlayers, and in 33 of 76 rebuilt layers. Those 33 differed by a median 3% of the mean reaction energy (0.04 eV), and four by over 10%. On the same structures and one k-point, VASP differed from our DFT code by a mean 0.7% in both 173 reaction energies (0.01 eV) and 100 removal energies (0.03 eV).", "lowest_structure_in_r²SCAN+rVV10": "The added atoms lie on the surface, and break none of its back bonds.", "reaction_energies_eV (negative is downhill)": [{"reaction": "O(surface) + 2 HF(g) → 2 F(surface) + H₂O(g)", "mean_from_the_starting_surface": {"r²SCAN+rVV10": -1.69, "RPBE": -1.01, "rev-vdW-DF2": -1.34, "HSE06": -1.39}, "methods_on_its_sign": "they agree", "mean_from_1_to_2_in_the_cell": {"r²SCAN+rVV10": -1.7, "RPBE": -1.0, "rev-vdW-DF2": -1.34, "HSE06": -1.41}}, {"reaction": "O(surface) + F₂(g) → 2 F(surface) + 1/2 O₂(g)", "mean_from_the_starting_surface": {"r²SCAN+rVV10": -4.83, "RPBE": -4.04, "rev-vdW-DF2": -4.34, "HSE06": -4.59}, "methods_on_its_sign": "they agree"}], "the_modified_layer": {"about": "All in r²SCAN+rVV10, as means over each group. For the surface's own atoms, two numbers are the values before and after the modification. Bonds are judged by distance. A back bond joins two of the starting surface's atoms, other than H and terminal groups, and counts as broken once it's 25% longer or another atom has gone into it. ICOHP (more negative for a stronger covalent bond, and not a bond energy) and the bond order ICOBI come from our DFT code's own, still provisional projection, and compare only between bonds of the same elements. Bader's charges are left out where their basins are in doubt. Löwdin's depend on the projection, and show only trends.", "added_atoms": [{"atoms": "2 F, bonded to 2 Ge", "height_over_those_Å": 1.19, "Bader_charge_e": -0.72, "Löwdin_charge_e": -0.41, "F–Ge": {"length_Å": 1.935, "ICOHP_eV": -4.39, "ICOBI": 0.37}}, {"atoms": "2 F, bonded to 1 Ge", "height_over_those_Å": 1.73, "Bader_charge_e": -0.72, "Löwdin_charge_e": -0.49, "F–Ge": {"length_Å": 1.733, "ICOHP_eV": -7.44, "ICOBI": 0.63}}], "lowest_and_highest_added_atom_over_the_starting_top_Å": [-0.03, 0.56], "mean_distance_to_the_nearest_like_added_atom_Å": {"F": 3.17}, "the_surface's_atoms": [{"atoms": "6 Ge, bonded to 1 F of the added atoms", "rise_Å": -0.01, "Bader_charge_e": [2.54, 2.61], "change_of_Löwdin_charge_e": 0.05, "back_bonds_an_atom": {"before": 5.7, "kept": 5.0, "lost_in_the_exchange": 0.7}, "kept_back_bonds": {"to": "O", "length_Å": [1.907, 1.895], "ICOHP_eV": [-5.55, -5.72], "ICOBI": [0.529, 0.531]}}], "broken_back_bonds_in_the_cell": 0}, "levels_eV": {"about": "The edges are the highest filled and lowest empty levels on the mesh, from the vacuum over the top face. The whole slab's are often states of its untreated back, so the upper half's take only levels with a third or more of their weight above about the starting slab's middle, and can jump by 1 eV or more as a level crosses that share. They are a thin slab's, which may be surface states, and aren't the bulk's ionisation energy or electron affinity.", "edges": {"r²SCAN+rVV10": {"before": {"whole_slab": [-8.27, -5.98], "upper_half": [-8.28, -5.98]}, "after": {"whole_slab": [-8.76, -6.4], "upper_half": [-8.76, -5.85]}}, "HSE06": {"before": {"whole_slab": [-9.12, -5.65], "upper_half": [-9.13, -5.65]}, "after": {"whole_slab": [-9.63, -6.08], "upper_half": [-9.68, -5.52]}}}, "rise_of_the_vacuum_level_over_the_held_atoms'_potential": {"r²SCAN+rVV10": 0.5, "RPBE": 0.51, "rev-vdW-DF2": 0.5, "HSE06": 0.52}}, "other_structures": {"others_that_r²SCAN+rVV10_relaxed_to_within_0.01_to_0.2_eV_a_cell": 6, "some_with_other_sites_or_bonds (which needn't be the next lowest)": [{"r²SCAN+rVV10_energy_above_this_one_eV_a_cell": 0.72, "added_atoms": "2 F bonded to 1 Ge; 1 F bonded to 2 Ge; 1 F bonded to 2 Ge, with at least one of those over 0.6 Å above it. Broken bonds of the surface's own: 0."}]}, "structure": {"about": "Relaxed in r²SCAN+rVV10, in Cartesian Å, and without its 102 deepest atoms.", "cell": [[10.619, 0.0, 0.0], [3.333, 10.083, 0.0], [0.0, 0.0, 31.0]], "added": ["F 6.47 0.84 14.48", "F 2.83 5.88 14.48", "F 11.62 8.40 13.89", "F 4.65 3.36 13.89"], "others": ["O 13.93 10.07 13.91", "O 2.35 1.70 13.91", "O 6.95 5.02 13.91", "O 9.32 6.74 13.91", "Ge 1.16 0.84 12.89", "Ge 8.14 5.88 12.89", "O 10.64 2.42 12.76", "O 9.28 4.30 12.76", "O 5.64 9.34 12.76", "O 6.99 7.46 12.76", "Ge 2.83 5.88 12.75", "Ge 6.47 0.84 12.75", "Ge 5.89 4.25 12.70", "Ge 12.86 9.30 12.70", "Ge 3.41 2.47 12.70", "Ge 10.39 7.51 12.70", "O 2.33 4.05 12.68", "O 11.55 5.98 12.68", "O 4.58 0.94 12.68", "O 9.31 9.09 12.68", "O 3.32 7.71 12.68", "O 6.97 2.67 12.68", "O 4.72 5.78 12.68", "O 8.36 0.74 12.68", "Ge 8.80 2.52 12.45", "Ge 11.12 4.20 12.45", "Ge 5.15 7.56 12.45", "Ge 7.48 9.24 12.45", "O 4.65 3.36 11.54", "O 11.62 8.40 11.54", "O 0.03 0.03 11.45", "O 7.01 5.07 11.45", "O 2.29 1.65 11.45", "O 9.26 6.70 11.45", "O 2.83 5.88 10.75", "O 6.47 0.84 10.75", "O 8.81 2.53 10.65", "O 11.10 4.19 10.65", "O 5.17 7.57 10.65", "O 7.46 9.23 10.65"]}, "run_times": ["r²SCAN+rVV10 relaxation of the starting surface in our DFT code, with other functionals' single points (144 atoms): 1,311 s on 16 vCPUs (Intel Xeon).", "r²SCAN+rVV10 relaxations of a gas in our DFT code, with other functionals' single points, 4 runs (2 to 3 atoms): 143 to 1,851 s each on 8 vCPUs (AMD EPYC).", "relaxations with the treatment undone, on the learned potential PET-MAD-S (1.6): 108 s on 16 vCPUs (Intel Xeon 6975P-C).", "HSE06 single points in our DFT code, from r²SCAN+rVV10's states, 2 runs (144 to 146 atoms): 48 to 51 s each on one H100.", "basin hopping on the learned potentials PET-MAD-XS and PET-MAD-S (1.6), 2 runs (146 atoms): 1,696 to 1,912 s each on 16 vCPUs (AMD EPYC, Intel Xeon).", "r²SCAN+rVV10 relaxations of a coverage's candidates in our DFT code, with other functionals' single points (146 atoms): 1,991 s on 16 vCPUs (AMD EPYC).", "relaxations with a learned potential, and not DFT, 2 runs (146 atoms): 1 to 2 s each on one shared H100.", "a look for atoms to remove, on the learned potential PET-MAD-S (1.6): 1 s on 16 vCPUs (Intel Xeon 6975P-C)."]}